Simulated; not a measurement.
{"material": "amorphous Sb₁₁Se₈₉", "nominal_atomic_percent": {"Sb": 11.0, "Se": 89.0}, "how_its_cells_were_made": "A learned potential (a NEP) cooled 6 melts of about 100 atoms (starting temperature 1200 K) at 0.7 K/ps, under 0.3 GPa, and another, PET-MAD, annealed them. VASP, in r²SCAN+rVV10 without spin, then relaxed each glass's atoms and volume at 0 K. The melts were cooled under a load, which was chosen to bring six trial glasses near their measured densities. So fast a quench leaves more disorder than a real glass has, and the composition may really crystallise or unmix.", "cell": "Number 6 of 6. One cell's values scatter about the glass's.", "atoms_in_the_cell": {"Sb": 10, "Se": 87}, "structure": {"method": "A learned potential's quench, last relaxed in r²SCAN+rVV10 by our DFT code.", "cubic_cell_side_angstrom": 14.509, "positions_angstrom": {"Sb": [[3.5, 14.23, 3.34], [11.43, 3.35, 13.2], [1.52, 12.66, 12.17], [3.58, 9.81, 8.12], [14.26, 7.47, 3.55], [6.72, 11.43, 5.55], [2.9, 13.84, 8.47], [8.65, 0.92, 0.22], [12.78, 6.7, 12.81], [0.1, 10.63, 0.58]], "Se": [[10.77, 8.86, 6.27], [12.26, 4.61, 3.57], [0.0, 10.04, 4.01], [14.16, 9.2, 7.54], [11.31, 3.17, 6.74], [5.73, 2.96, 9.96], [13.18, 4.77, 14.49], [1.71, 12.49, 6.5], [2.59, 11.61, 0.88], [8.17, 6.4, 6.08], [10.72, 6.41, 3.48], [7.06, 5.98, 13.14], [4.8, 3.47, 3.78], [12.3, 8.37, 0.68], [5.36, 12.76, 1.9], [12.81, 1.3, 12.26], [1.77, 2.41, 14.38], [12.07, 14.0, 2.98], [1.7, 13.73, 1.5], [1.95, 6.85, 9.12], [6.72, 4.02, 8.09], [6.73, 4.18, 0.08], [7.91, 8.44, 10.85], [7.12, 4.02, 3.72], [6.18, 9.54, 7.66], [12.25, 12.38, 6.33], [11.73, 11.74, 2.0], [9.44, 0.55, 10.76], [6.81, 7.79, 4.66], [13.54, 2.59, 7.26], [1.48, 4.23, 12.92], [9.34, 4.89, 10.37], [3.71, 8.11, 10.05], [3.91, 0.76, 11.44], [3.59, 4.92, 12.11], [12.17, 10.39, 3.82], [4.83, 0.15, 13.57], [6.64, 10.15, 10.02], [0.04, 8.15, 9.62], [3.81, 11.79, 9.8], [7.26, 2.18, 6.74], [8.24, 0.4, 3.81], [8.54, 12.73, 6.86], [5.33, 13.79, 7.61], [5.23, 1.15, 6.13], [1.68, 4.74, 5.49], [4.33, 7.62, 14.44], [0.37, 4.49, 7.51], [13.88, 12.73, 13.6], [0.14, 9.78, 12.62], [7.09, 5.58, 2.01], [0.75, 7.5, 12.52], [1.58, 0.78, 11.8], [10.67, 2.3, 1.01], [10.39, 7.13, 1.28], [11.1, 2.76, 4.44], [1.54, 3.65, 1.99], [9.33, 5.98, 12.54], [3.35, 12.07, 4.94], [5.32, 9.24, 1.41], [3.63, 4.06, 9.91], [5.85, 11.11, 12.85], [8.32, 1.93, 12.29], [0.46, 1.94, 3.16], [9.77, 11.6, 13.55], [7.41, 12.8, 3.0], [6.58, 13.34, 12.76], [9.71, 11.61, 11.14], [4.86, 1.73, 2.23], [11.29, 5.84, 9.53], [10.17, 9.4, 10.74], [12.13, 13.94, 8.17], [1.99, 1.37, 4.84], [13.56, 13.5, 4.68], [1.83, 7.03, 5.08], [7.05, 9.98, 0.07], [0.52, 12.11, 9.74], [10.54, 13.72, 14.14], [3.11, 6.5, 1.52], [9.13, 7.86, 7.62], [11.49, 1.66, 10.36], [0.92, 7.43, 1.18], [12.69, 12.47, 9.89], [13.03, 4.81, 10.74], [9.83, 13.58, 5.0], [12.77, 7.64, 6.48], [8.14, 9.64, 4.17]]}}, "density": {"method": "The volume that VASP's r²SCAN+rVV10 gave after the learned potential's quench.", "known_error": "It was about 4% under the measured density in 32 chalcogenide glasses and films.", "g_per_cm3": 4.4}, "thermal_conductivity": {"method": "Calculated by the harmonic theory of Allen and Feldman, in r²SCAN+rVV10 without spin, by our plane-wave PAW DFT code. That relaxed the cell's atoms again at its volume, to 0.003 eV/Å, and found its force constants by perturbation theory, at 300 eV and Γ. They were interpolated to 4×4×4 wavevectors. The long-ranged forces of the Born charges are left out in this cell, where the filled and empty levels at that k-point, which may be a defect's, lie within 0.5 eV, and the levels there are smeared by 0.05 eV. A mode's diffusivity sums its couplings to the others by the heat flux, and we gave that sum's delta function a Gaussian's standard deviation of 0.34 meV, which is four spacings of the lower half of the modes. The modes have Bose–Einstein statistics, and the structure is frozen at every temperature. Anharmonicity, the long free paths of sound waves, any electrons' heat and a film's interfaces are left out.", "known_error": "It usually reads low, and it failed its check on changes. For about 35 chalcogenide glasses and films at room temperature, it gave a median of about 0.75 of the measured value, and 0.6 to 1.15 for eight in ten. Most bulk selenides read about 0.7, as did Ge₂Sb₂Te₅, the best-measured film, while one laboratory's films and two Te-rich glasses mostly read high. It followed the changes among bulk Ge–Ga–Se glasses, but among like tellurides it did worse than assuming none. Other temperatures are unchecked, and many such glasses soften or crystallise below 600 K.", "at_300_k_w_per_m_k": 0.127, "along_x_y_and_z_at_300_k_w_per_m_k": [0.122, 0.122, 0.138], "by_temperature_w_per_m_k": {"100 K": 0.119, "150 K": 0.124, "200 K": 0.126, "250 K": 0.127, "300 K": 0.127, "400 K": 0.128, "500 K": 0.128, "600 K": 0.128}}, "run_times": ["r²SCAN+rVV10 relaxation, perturbation theory and Allen–Feldman sums in our DFT code (97 atoms): 999 s on 16 vCPUs (AMD EPYC)."]}